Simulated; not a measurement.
{"material": "Pnma ZrPtGe(001) on P-6m2 MoP(10-10)", "family": "joints between two conductors", "design": {"substrate": "MoP", "film": "ZrPtGe", "fit": 1}, "method": "One abrupt interface between two stoichiometric slabs in vacuum, at 0 K, with the film strained to the substrate. Indices are on the axes of each space group's standard setting. Each crystal was relaxed beforehand in r²SCAN+rVV10 in VASP. The learned potential PET-MAD ranked its faces and endings, and with D3 chose the arrangement, and but for magnetic metals and some other magnets set the film's thinning and inner displacements and each slab's far face, which DFT holds as they are. r²SCAN+rVV10 in our DFT code (PAW, 480 eV, dipole correction) relaxed up to 6 Å on each side of the interface, and the same atoms of each slab alone, for up to three pairs of endings. The values are those of the pair with the highest work of separation less the cost of its two cuts, which is the potential's less what the bare slabs gain in DFT.", "check_against_measurements": {"summary": "The works were compared with published values for 30 pairs. The 6 pairs of solid elements, whose values rest on estimated surface energies, were 0.27 J/m² off (root mean square), but the 24 of a metal on a carbide, nitride or boride, mostly measured as liquid drops and then raised by 28% (the median by which the solid metals' calculated surface energies exceed their liquids' measured surface tensions), were 1.3 J/m² too high on average, and their differences hardly beat predicting none (1.15 against 1.26 J/m²). The work functions of 41 faces, nearly all of elements, were 0.31 eV off, and 0.11 eV too low on average. Works between other compounds, and the distance, are unchecked. About a fifth of the library was added after this comparison: most of its magnets, ordered alloys and semimetals, every crystal of over 24 atoms, and those with Pr, Nd or a noble gas.", "properties": {"work of separation": {"bar": "missed, with an error in a change of 1.18 J/m², against a bar of 0.45 and 1.44 for predicting no change", "least_change_taken_as_resolved": "1.45 J/m²"}, "contact potential": {"bar": "missed, with an error in a change of 0.41 eV, against a bar of 0.30 and 0.82 for predicting no change", "least_change_taken_as_resolved": "0.45 eV"}}}, "warnings": ["Nothing tests how far the two crystals would react in time, or whether this interface could be grown. Other faces, endings or oxygen contents can give very different values."], "caution": "Some of these results are doubtful; see the notes after them.", "substrate": {"formula": "MoP", "space_group": "P-6m2", "lattice_lengths_A": [3.229, 3.229, 3.18], "face": "(10-10)", "cells_in_the_ending": 1, "outer_planes_before_relaxing": "P, Mo at 0.9 Å, P at 2.8 Å", "on_the_relaxed_bare_face": "each element's outermost atom lies at a depth of 0.0 Å for P and 1.0 Å for Mo", "bare_work_function_eV": 5.42}, "film": {"formula": "ZrPtGe", "space_group": "Pnma", "lattice_lengths_A": [6.677, 3.977, 7.685], "face": "(001)", "cells_in_the_ending": 1, "outer_planes_before_relaxing": "Pt, Pt at 1.0 Å, Ge at 1.4 Å, Zr at 1.9 Å", "on_the_relaxed_bare_face": "each element's outermost atom lies at a depth of 0.0 Å for Pt, 0.6 Å for Ge and 1.5 Å for Zr", "note": "The lattice lengths are the unstrained crystal's, and the bare levels the strained film's.", "bare_work_function_eV": 4.75}, "fit": "4 cells of ZrPtGe(001) on 10 of MoP(10-10), with [100] along [1-210], in 102.7 Å² and 172 atoms; the film is strained by −0.1% and −3.3% in the plane and +1.5% along its normal", "values": {"work_of_separation_J_per_m2": 2.71, "shortest_distance_across_A": 2.36, "contact_potential_eV": -0.67}, "standard_errors": {"work_of_separation_J_per_m2": 0.06, "contact_potential_eV": 0.1, "shortest_distance_across_A": 0.07}, "definitions": {"work_of_separation_J_per_m2": "The energy to part the interface into two relaxed slabs, with the film still strained.", "shortest_distance_across_A": "The shortest distance between an atom of the substrate and one of the film.", "contact_potential_eV": "The film's work function less the substrate's, on the bare faces that join.", "standard_errors": "Rough allowances for tied endings, a field in a slab, charge in r²SCAN's bands or a semimetal's gap on the k-mesh. They aren't statistical, and leave out the method's own error."}, "search": ["the learned potential PET-MAD, with D3's dispersion, relaxed 30 placings of 3 pairs of endings, and has a work of separation of 3.00 J/m² for this one", "MoP ends, before relaxing and in one cell of its face, in P, Mo at 0.9 Å, P at 2.8 Å", "ZrPtGe ends, before relaxing and in one cell of its face, in Pt, Pt at 1.0 Å, Ge at 1.4 Å, Zr at 1.9 Å"], "other_endings": ["in the same DFT with ZrPtGe ending in Pt, Ge at 0.4 Å, Zr at 0.9 Å, Zr at 1.9 Å, which ranks 0.04 J/m² behind: contact potential −0.88 eV and work of separation 2.60 J/m², with a bare work function of 4.55 eV for ZrPtGe and Pt–P nearest across (its joined cell's furthest atom, of Zr, moved 0.45 Å)", "in the same DFT with ZrPtGe ending in Ge, Zr at 0.5 Å, Zr at 1.5 Å, Ge at 2.0 Å, which ranks 0.56 J/m² behind: contact potential −1.44 eV and work of separation 2.14 J/m², with a bare work function of 3.98 eV for ZrPtGe and Ge–P nearest across (its joined cell's furthest atom, of P, moved 0.36 Å)", "another pair of endings ties with the first, in this ranking or in the potential's alone, so its values could have come first"], "bonding": "shortest distance across 2.36 Å (Pt–P, the film's atom first); contacts within 1.17 times their covalent radii and 0.7 Å of both atoms' shortest: Pt–P 10.7 per nm² at 2.36–2.71 Å, Zr–P 9.7 per nm² at 2.61–2.90 Å, Pt–Mo 3.9 per nm² at 2.83–2.95 Å, Zr–Mo 1.9 per nm² at 2.95 Å", "structure": {"cell_A": [[0.0, 6.458, 0.0], [-15.9, 0.0, 0.0], [0.0, 0.0, 38.4]], "symbols": "Mo P Mo P Mo P Mo P Mo P Mo P Mo P Mo P Mo P Mo P Mo P Mo P Mo P Mo P Mo P Mo P Mo P Mo P Mo P Mo P Mo P Mo P Mo P Mo P Mo P Mo P Mo P Mo P Mo P Mo P Mo P Mo P Mo P Mo P Mo P Mo P Mo P Mo P Mo P Mo P Mo P Mo P Mo P Mo P Mo P Mo P Mo P Mo P Mo P Mo P Ge Zr Zr Ge Pt Pt Ge Zr Zr Ge Pt Pt Ge Zr Zr Ge Pt Pt Ge Zr Zr Ge Pt Pt Ge Zr Zr Ge Pt Pt Ge Zr Zr Ge Pt Pt Ge Zr Zr Ge Pt Pt Ge Zr Zr Ge Pt Pt Ge Zr Zr Ge Pt Pt Ge Zr Zr Ge Pt Pt Ge Zr Zr Ge Pt Pt Ge Zr Zr Ge Pt Pt", "substrate_atoms": 100, "positions_from_the_learned_potential_A": [[-12.72, 3.23, 6.91], [-11.13, 1.61, 7.61], [-12.72, 1.61, 9.52], [-11.13, 0.0, 10.44], [-12.72, 3.23, 12.31], [-11.13, 1.61, 13.24], [-12.71, 1.6, 15.1], [-11.1, 6.46, 16.02], [-12.71, 6.44, 17.8], [-11.06, 1.6, 18.79], [-12.72, 6.46, 6.91], [-11.13, 4.84, 7.61], [-12.72, 4.84, 9.52], [-11.13, 3.23, 10.44], [-12.72, 6.46, 12.31], [-11.13, 4.84, 13.24], [-12.72, 4.85, 15.1], [-11.13, 3.23, 16.0], [-12.71, 3.2, 17.83], [-11.14, 4.84, 18.96], [-9.54, 3.23, 6.91], [-7.95, 1.61, 7.61], [-9.54, 1.61, 9.52], [-7.95, 0.0, 10.44], [-9.54, 3.23, 12.31], [-7.95, 1.61, 13.24], [-9.54, 1.62, 15.09], [-7.95, 0.01, 16.02], [-9.52, 6.45, 17.83], [-7.95, 1.73, 18.89], [-9.54, 6.46, 6.91], [-7.95, 4.84, 7.61], [-9.54, 4.84, 9.52], [-7.95, 3.23, 10.44], [-9.54, 6.46, 12.31], [-7.95, 4.84, 13.24], [-9.54, 4.85, 15.09], [-7.95, 3.24, 16.01], [-9.56, 3.28, 17.83], [-7.95, 4.83, 18.94], [-6.36, 3.23, 6.91], [-4.77, 1.61, 7.61], [-6.36, 1.61, 9.52], [-4.77, 0.0, 10.44], [-6.36, 3.23, 12.31], [-4.77, 1.61, 13.24], [-6.36, 1.62, 15.09], [-4.8, 6.45, 16.02], [-6.38, 6.45, 17.83], [-4.85, 1.6, 18.79], [-6.36, 6.46, 6.91], [-4.77, 4.84, 7.61], [-6.36, 4.84, 9.52], [-4.77, 3.23, 10.44], [-6.36, 6.46, 12.31], [-4.77, 4.84, 13.24], [-6.36, 4.85, 15.09], [-4.77, 3.23, 16.0], [-6.34, 3.28, 17.83], [-4.75, 4.84, 18.96], [-3.18, 3.23, 6.91], [-1.59, 1.61, 7.61], [-3.18, 1.61, 9.52], [-1.59, 0.0, 10.44], [-3.18, 3.23, 12.31], [-1.59, 1.61, 13.24], [-3.18, 1.6, 15.1], [-1.59, 6.45, 16.01], [-3.19, 6.44, 17.8], [-1.63, 1.63, 18.76], [-3.18, 6.46, 6.91], [-1.59, 4.84, 7.61], [-3.18, 4.84, 9.52], [-1.59, 3.23, 10.44], [-3.18, 6.46, 12.31], [-1.59, 4.84, 13.24], [-3.18, 4.85, 15.1], [-1.6, 3.23, 16.02], [-3.19, 3.2, 17.83], [-1.62, 4.77, 18.84], [-0.0, 3.23, 6.91], [-14.31, 1.61, 7.61], [-0.0, 1.61, 9.52], [-14.31, 0.0, 10.44], [0.0, 3.23, 12.31], [-14.31, 1.61, 13.24], [-15.9, 1.61, 15.11], [-14.31, 6.45, 16.01], [-15.9, 6.43, 17.82], [-14.27, 1.63, 18.76], [-0.0, 6.46, 6.91], [-14.31, 4.84, 7.61], [-0.0, 4.84, 9.52], [-14.31, 3.23, 10.44], [0.0, 6.46, 12.31], [-14.31, 4.84, 13.24], [-15.9, 4.84, 15.1], [-14.3, 3.23, 16.02], [-0.0, 3.2, 17.86], [-14.28, 4.77, 18.84], [-7.95, 4.01, 31.49], [-9.95, 5.72, 30.83], [-9.94, 2.69, 30.02], [-7.96, 0.85, 29.67], [-7.95, 4.74, 28.95], [-9.94, 0.18, 28.04], [-9.94, 4.07, 27.6], [-7.95, 2.22, 27.16], [-7.95, 5.48, 26.08], [-9.93, 0.92, 25.63], [-9.94, 3.46, 25.15], [-7.95, 1.52, 24.2], [-7.95, 3.98, 23.62], [-9.98, 5.94, 23.29], [-9.8, 3.09, 20.76], [-7.96, 1.07, 21.79], [-7.95, 5.0, 21.3], [-10.04, 0.36, 20.64], [-11.93, 4.01, 31.49], [-13.92, 5.72, 30.83], [-13.92, 2.69, 30.02], [-11.93, 0.85, 29.67], [-11.93, 4.74, 28.95], [-13.91, 0.18, 28.04], [-13.92, 4.07, 27.6], [-11.93, 2.22, 27.16], [-11.93, 5.48, 26.08], [-13.91, 0.9, 25.63], [-13.89, 3.43, 25.17], [-11.93, 1.45, 24.2], [-11.93, 3.9, 23.63], [-13.9, 5.88, 23.29], [-13.98, 3.05, 20.93], [-12.08, 1.09, 21.77], [-11.86, 4.8, 21.31], [-13.96, 0.02, 20.45], [-0.0, 4.01, 31.49], [-2.0, 5.72, 30.83], [-1.99, 2.69, 30.02], [-0.01, 0.85, 29.67], [-0.0, 4.74, 28.95], [-1.99, 0.18, 28.04], [-1.99, 4.07, 27.6], [-0.0, 2.22, 27.16], [-0.0, 5.48, 26.08], [-1.99, 0.91, 25.63], [-2.01, 3.43, 25.17], [-0.0, 1.4, 24.19], [-0.0, 3.87, 23.73], [-2.0, 5.88, 23.29], [-1.92, 3.05, 20.93], [-0.0, 1.08, 21.75], [-0.0, 4.89, 21.54], [-1.94, 0.02, 20.45], [-3.98, 4.01, 31.49], [-5.97, 5.72, 30.83], [-5.97, 2.69, 30.02], [-3.98, 0.85, 29.67], [-3.98, 4.74, 28.95], [-5.96, 0.18, 28.04], [-5.97, 4.07, 27.6], [-3.98, 2.22, 27.16], [-3.98, 5.48, 26.08], [-5.97, 0.93, 25.63], [-5.96, 3.46, 25.15], [-3.97, 1.45, 24.19], [-3.98, 3.91, 23.63], [-5.93, 5.94, 23.28], [-6.11, 3.09, 20.76], [-3.82, 1.09, 21.77], [-4.05, 4.8, 21.31], [-5.87, 0.36, 20.64]], "relaxed_positions_A": [[-12.72, 3.23, 6.91], [-11.13, 1.61, 7.61], [-12.72, 1.61, 9.52], [-11.13, 0.0, 10.44], [-12.72, 3.23, 12.31], [-11.13, 1.61, 13.24], [-12.72, 1.6, 15.11], [-11.1, 6.46, 16.04], [-12.72, 6.42, 17.85], [-11.06, 1.62, 18.8], [-12.72, 6.46, 6.91], [-11.13, 4.84, 7.61], [-12.72, 4.84, 9.52], [-11.13, 3.23, 10.44], [-12.72, 6.46, 12.31], [-11.13, 4.84, 13.24], [-12.72, 4.86, 15.11], [-11.13, 3.24, 16.01], [-12.72, 3.23, 17.86], [-11.12, 4.83, 19.03], [-9.54, 3.23, 6.91], [-7.95, 1.61, 7.61], [-9.54, 1.61, 9.52], [-7.95, 0.0, 10.44], [-9.54, 3.23, 12.31], [-7.95, 1.61, 13.24], [-9.54, 1.62, 15.1], [-7.95, 0.01, 16.03], [-9.52, 6.46, 17.87], [-7.95, 1.78, 18.89], [-9.54, 6.46, 6.91], [-7.95, 4.84, 7.61], [-9.54, 4.84, 9.52], [-7.95, 3.23, 10.44], [-9.54, 6.46, 12.31], [-7.95, 4.84, 13.24], [-9.54, 4.86, 15.09], [-7.95, 3.26, 16.0], [-9.54, 3.31, 17.84], [-7.95, 4.84, 19.0], [-6.36, 3.23, 6.91], [-4.77, 1.61, 7.61], [-6.36, 1.61, 9.52], [-4.77, 0.0, 10.44], [-6.36, 3.23, 12.31], [-4.77, 1.61, 13.24], [-6.36, 1.62, 15.1], [-4.8, 6.46, 16.04], [-6.38, 6.46, 17.87], [-4.84, 1.62, 18.8], [-6.36, 6.46, 6.91], [-4.77, 4.84, 7.61], [-6.36, 4.84, 9.52], [-4.77, 3.23, 10.44], [-6.36, 6.46, 12.31], [-4.77, 4.84, 13.24], [-6.36, 4.86, 15.09], [-4.77, 3.24, 16.01], [-6.36, 3.31, 17.84], [-4.78, 4.83, 19.03], [-3.18, 3.23, 6.91], [-1.59, 1.61, 7.61], [-3.18, 1.61, 9.52], [-1.59, 0.0, 10.44], [-3.18, 3.23, 12.31], [-1.59, 1.61, 13.24], [-3.18, 1.6, 15.11], [-1.59, 6.45, 16.04], [-3.18, 6.42, 17.85], [-1.62, 1.6, 18.79], [-3.18, 6.46, 6.91], [-1.59, 4.84, 7.61], [-3.18, 4.84, 9.52], [-1.59, 3.23, 10.44], [-3.18, 6.46, 12.31], [-1.59, 4.84, 13.24], [-3.18, 4.86, 15.11], [-1.6, 3.23, 16.03], [-3.18, 3.23, 17.86], [-1.61, 4.79, 18.91], [-0.0, 3.23, 6.91], [-14.31, 1.61, 7.61], [-0.0, 1.61, 9.52], [-14.31, 0.0, 10.44], [0.0, 3.23, 12.31], [-14.31, 1.61, 13.24], [-15.9, 1.61, 15.11], [-14.31, 6.45, 16.04], [-15.9, 6.42, 17.87], [-14.28, 1.6, 18.79], [-0.0, 6.46, 6.91], [-14.31, 4.84, 7.61], [-0.0, 4.84, 9.52], [-14.31, 3.23, 10.44], [0.0, 6.46, 12.31], [-14.31, 4.84, 13.24], [-15.9, 4.84, 15.12], [-14.3, 3.23, 16.03], [-0.0, 3.21, 17.89], [-14.29, 4.79, 18.91], [-7.95, 4.0, 31.61], [-9.94, 5.72, 30.94], [-9.94, 2.69, 30.14], [-7.95, 0.84, 29.79], [-7.95, 4.73, 29.07], [-9.94, 0.17, 28.16], [-9.94, 4.07, 27.71], [-7.95, 2.21, 27.28], [-7.95, 5.48, 26.2], [-9.94, 0.93, 25.72], [-9.93, 3.49, 25.27], [-7.95, 1.44, 24.28], [-7.95, 3.91, 23.71], [-9.97, 5.9, 23.34], [-9.71, 2.99, 20.76], [-7.95, 1.04, 21.86], [-7.95, 4.97, 21.37], [-10.07, 0.29, 20.62], [-11.93, 4.0, 31.61], [-13.92, 5.72, 30.94], [-13.92, 2.69, 30.14], [-11.93, 0.84, 29.79], [-11.92, 4.73, 29.07], [-13.91, 0.17, 28.16], [-13.91, 4.07, 27.71], [-11.93, 2.21, 27.28], [-11.92, 5.48, 26.2], [-13.92, 0.92, 25.74], [-13.89, 3.48, 25.29], [-11.94, 1.38, 24.28], [-11.92, 3.82, 23.71], [-13.87, 5.86, 23.38], [-14.02, 3.05, 20.94], [-12.06, 1.11, 21.84], [-11.83, 4.67, 21.36], [-13.96, 0.01, 20.53], [-0.0, 4.0, 31.61], [-1.99, 5.72, 30.94], [-1.99, 2.69, 30.14], [-0.0, 0.84, 29.79], [-0.0, 4.73, 29.07], [-1.99, 0.17, 28.16], [-1.99, 4.07, 27.71], [-0.0, 2.21, 27.28], [-0.0, 5.48, 26.2], [-1.98, 0.92, 25.74], [-2.01, 3.48, 25.29], [-0.0, 1.35, 24.27], [-0.0, 3.8, 23.82], [-2.03, 5.86, 23.38], [-1.88, 3.05, 20.94], [-0.0, 1.08, 21.83], [-0.0, 4.88, 21.65], [-1.94, 0.01, 20.53], [-3.98, 4.0, 31.61], [-5.97, 5.72, 30.94], [-5.97, 2.69, 30.14], [-3.98, 0.84, 29.79], [-3.98, 4.73, 29.07], [-5.96, 0.17, 28.16], [-5.96, 4.07, 27.71], [-3.98, 2.21, 27.28], [-3.97, 5.48, 26.2], [-5.97, 0.93, 25.72], [-5.97, 3.49, 25.27], [-3.96, 1.38, 24.28], [-3.98, 3.82, 23.71], [-5.93, 5.9, 23.34], [-6.19, 2.99, 20.76], [-3.84, 1.11, 21.85], [-4.07, 4.67, 21.36], [-5.83, 0.3, 20.62]], "largest_force_eV_per_A": 0.054}, "notes_on_the_results": {"warnings": ["The joined cell has rearranged, moving an atom of Zr in ZrPtGe by 1.6 Å, and another search could end elsewhere."]}, "run_times": ["structure search with the learned potential PET-MAD and D3 (172 atoms): 296 s on 16 vCPUs (AMD EPYC).", "r²SCAN+rVV10 relaxation of a slab in our DFT code, 8 runs (72 to 172 atoms): 112 to 4,217 s each on 16 vCPUs (Intel Xeon).", "r²SCAN+rVV10 single point of a slab in our DFT code, 7 runs (72 to 172 atoms): 70 to 830 s each on 16 vCPUs (AMD EPYC, Intel Xeon)."]}